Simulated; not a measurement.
{"material": "amorphous Si₈₂Ta₁₈ oxynitride with 36% N", "family": "silicate, aluminate and oxynitride glasses", "design": {"Al": 0, "Mg": 0, "Sr": 0, "La": 0, "Y": 0, "Sc": 0, "Ta": 18, "Ti": 0, "nitrogen": 36}, "nominal_atomic_percent": {"Si": 29.59, "Ta": 6.5, "O": 40.91, "N": 23.01}, "method": "A learned potential (a NEP fitted to r²SCAN) cooled 16 melts of about 400 atoms from 4110 K at 7 K/ps in LAMMPS. Anions were kept from pairing in the melts, and any percentage of N in the name is of the anions. The densities and neighbours are the potential's, at 300 K, over the 16 that stayed amorphous. The mean coordination counts the anions around a cation, which lie within 2.1 Å of Si and 2.6 Å of Ta, or 0.1 Å more for nitrogen. The neighbours are counted in the same way. The rest are means over small cells, which the potential quenched faster. r²SCAN in the DFT code relaxed the atoms without spin, in a cell whose volume the potential had set, and HSE06 was run on the result. A gap lies between a cell's highest filled and lowest empty levels at Γ, so tail and defect states count. The formation energy is from the elements' crystals and O₂ and N₂ molecules, with no correction. The quench is many orders of magnitude faster than any real melt's, and the glass has no hydrogen or pores, so a deposited film may be denser or lighter. This composition may crystallise, unmix or lose nitrogen when it is really melted.", "check_against_measurements": {"summary": "This method's density was compared with 56 measurements on bulk silicate, aluminate and oxynitride glasses, of which 23 were new after the potential's last refit. It was 4% low on average and 11% low at worst, in the only glass with Ta, and a change between two glasses was off by 3.7% (root mean square). Only one glass had Ti, and every one with nitrogen also had Mg, Sr, Sc, Y or La. The number density is the same quantity over the known mean mass, so it has the same errors. No deposited film was compared, and nor was any gap, formation energy or coordination number.", "properties": {"density": {"bar": "met", "least_change_taken_as_resolved": "8%"}, "number density": {"bar": "met", "least_change_taken_as_resolved": "8%"}}}, "density_g_per_cm3": {"mean": 3.657, "standard_error": 0.011}, "atoms_per_nm3": {"mean": 73.787, "standard_error": 0.213}, "mean_coordination": {"mean": 4.176, "standard_error": 0.006}, "formation_energy_ev_per_atom": {"mean": -2.111, "standard_error": 0.013}, "r2scan_gap_ev": {"mean": 2.22, "standard_error": 0.153}, "hse06_gap_ev": {"mean": 3.12, "standard_error": 0.152}, "each_glass_density_g_per_cm3": [3.668, 3.581, 3.68, 3.7, 3.624, 3.672, 3.67, 3.625, 3.643, 3.632, 3.698, 3.631, 3.751, 3.609, 3.626, 3.697], "neighbours": {"Si": {"O": {"number": 2.285, "distance_angstrom": 1.635}, "N": {"number": 1.715, "distance_angstrom": 1.735}}, "Ta": {"O": {"number": 2.531, "distance_angstrom": 1.985}, "N": {"number": 2.447, "distance_angstrom": 2.028}}}, "small_cells": {"asked": 6, "relaxed": 6, "with_hse06": 6, "whose_relaxation_ended_early": 0, "with_crystalline_order": 0}, "run_times": ["a learned potential's quench at 7 K/ps in LAMMPS, 4 melts to a run, 4 runs (399 to 402 atoms): 4,605 to 4,665 s each on 4 vCPUs (AMD EPYC).", "a learned potential's quench of 6 small cells in LAMMPS (83 atoms): 252 s on 4 vCPUs (AMD EPYC).", "r²SCAN relaxation, 6 runs (75 to 83 atoms): 20 to 78 s each on 16 vCPUs (AMD EPYC, Intel Xeon).", "r²SCAN single point, 6 runs (75 to 83 atoms): 5 to 12 s each on 16 vCPUs (AMD EPYC, Intel Xeon).", "HSE06 single point, 6 runs (75 to 83 atoms): 13 to 39 s each on 16 vCPUs (AMD EPYC, Intel Xeon)."]}